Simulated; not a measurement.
{"formula": "Cd2MnSbO6", "space_group": "C2/m", "property": "magnetic ground state among collinear orders", "method": {"name": "r²SCAN+U (U = 1.7 eV on Mn)", "program": "dft", "known_error": "On oxides and halides with a U in our tests, it told rightly whether a magnet has a net moment or is an antiferromagnet in 158 of 184, missed measured ordered moments by 0.3 μB on average, and gave an order to 10 of 11 that really have none. Its competing phases and elements may have used any of our builds. Put on one zero, their energies agreed within 0.13 meV per atom in nine of ten, but about one magnetic run in fifty ended in another state."}, "notes": ["The moments are spins alone, and a site's is that within a sphere whose radius is about 0.4 of its atom's shortest bond.", "The values with spin–orbit coupling rest on a further run, with no atom moved and the spins started along c. All the others leave it out.", "In our tests on oxides, the gap in r²SCAN with a U missed measured ones by 0.5 eV on average, and was about as often too wide as too narrow."], "caution": "Some of these results are doubtful; see the notes after them.", "structure": {"cell": {"a": 9.587, "b": 5.433, "c": 5.298, "beta": 121.87}, "sites": [["Cd", "4i", 0.2525, 0, 0.7781], ["Mn", "2a", 0, 0, 0], ["Sb", "2d", 0, 0.5, 0.5], ["O", "4i", 0.2703, 0, 0.3899], ["O", "8j", 0.0658, 0.2456, 0.8188]], "relaxed_in": "r²SCAN+U (U = 1.7 eV on Mn)", "starting_structure": "a calculated one from the Alexandria database"}, "values": {"magnetic_order": "antiferromagnetic", "kind_of_order_is_decided_in_this_method": true, "net_moment_μB_per_formula_unit": 0.0, "site_moments_μB": {"Mn": [3.37, -3.37]}, "with_spin_orbit": {"sizes_of_spin_moments_μB": {"Mn": 3.37}}, "without_it_on_the_same_k_points": {"sizes_of_spin_moments_μB": {"Mn": 3.37}}, "list_of_orders": [{"order": "the ground state's order (spins opposed in all of the Mn–Mn pairs at 5.30 Å, none at 5.43 Å and none at 5.51 Å)", "energy_meV_per_magnetic_atom": -4.3}, {"order": "spins opposed in all of the Mn–Mn pairs at 5.30 Å, all at 5.43 Å and half at 5.51 Å", "energy_meV_per_magnetic_atom": -3.8}, {"order": "spins opposed in none of the Mn–Mn pairs at 5.30 Å, none at 5.43 Å and all at 5.51 Å", "energy_meV_per_magnetic_atom": -3.6}, {"order": "spins opposed in none of the Mn–Mn pairs at 5.30 Å, all at 5.43 Å and half at 5.51 Å", "energy_meV_per_magnetic_atom": -3.4}, {"order": "parallel spins", "energy_meV_per_magnetic_atom": 0}]}, "ground_state": {"method": "r²SCAN+U", "program": "dft", "energy_above_hull_meV_per_atom": 34}, "notes_on_the_results": {"notes": ["By their coarse meshes of k-points, the list's energies can be several meV off.", "Spins are opposed in all of the Mn–Mn pairs at 5.30 Å and in none at 5.43 Å. The spins form alternating (001) layers, 4.5 Å apart.", "This is the lowest state found from six collinear starts. The list's distances and energies, per Mn, are from rougher runs with fewer k-points, on the structure relaxed from parallel spins. With the full k-points, and relaxed only where that promised a gain, this state lies 4.4 meV per Mn below parallel spins. Relaxing this order promised next to no gain, so its structure is the one to which the parallel start relaxed. The list leaves out further states, from +1.0 up.", "The electrons with a U may settle in several states, and this is the lowest that a search found in this cell."]}}